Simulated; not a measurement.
{"formula": "WO(P2O7)", "space_group": "C2/m", "property": "point defect", "of": {"defect": "Sb on W's site"}, "method": {"name": "HSE06 supercell at one k-point, with the atoms held where r²SCAN+rVV10 left them after a search in PBEsol, and corrected for its size", "program": "VASP 6.6.1, with our DFT code for the band gap and the permittivities, and pydefect 0.10.1 for the correction"}, "notes": ["Charges from +1 to −1 were calculated, in a supercell of 88 atoms whose images lie 9.5 Å apart. There, at one mean-value k-point, away from Γ, VASP relaxed eleven defect structures with PBEsol, and then, with r²SCAN+rVV10, the best at each charge that the defect held. A relaxation stops, often at its first step in the second functional, once it is predicted to gain under 4 meV more in the first or 8 meV in the second, and that gain is counted. One that runs out of steps may have up to 50 meV left. The size correction (after Kumagai and Oba) uses a static permittivity of 4.6 to 14.0 by axis.", "VASP then ran HSE06 on three of the defect's structures and on the perfect cell, with the atoms held. Those are the states that were stable in r²SCAN or might become so, and the hybrid hasn't tested any other charge. The valence-band top is the perfect cell's highest level, moved by r²SCAN's step from its k-point to the true top, and the gap of 3.6 eV is HSE06's by our DFT code. These values leave out spin–orbit coupling, which hardly changes the ground state's gap.", "The remaining notes are on the crystal's structure and ground state.", "The gap in r²SCAN+rVV10 is typically 20 to 30% too narrow, by our tests."], "caution": "Some of these results are doubtful; see the notes after them.", "structure": {"cell": {"a": 15.392, "b": 5.148, "c": 6.901, "beta": 102.55}, "sites": [["W", "4i", 0.0996, 0, 0.2943], ["P", "4i", 0.3365, 0, 0.9531], ["P", "4i", 0.3406, 0, 0.3866], ["O", "4i", 0.0126, 0, 0.7554], ["O", "4i", 0.2424, 0, 0.3611], ["O", "4i", 0.24, 0, 0.8814], ["O", "4i", 0.3733, 0, 0.1872], ["O", "8j", 0.112, 0.2648, 0.1089], ["O", "8j", 0.1142, 0.2621, 0.5012]], "relaxed_in": "r²SCAN+rVV10", "starting_structure": "a calculated one from the Materials Project"}, "values": {"stable_charges": null, "transition_levels": null}, "ground_state": {"method": "r²SCAN+rVV10", "program": "our DFT code", "energy_above_hull_meV_per_atom": 0, "magnetic_order": "none"}, "notes_on_the_results": {"notes": ["Its levels in HSE06 aren't settled, since not every run finished soundly.", "Counting from the valence-band top, the study from r²SCAN+rVV10's energies, in the same gap, has (0/−1) at 2.40 eV.", "These further numbers aren't settled. By HSE06's own states, at 0 and −1, (0/−1) lies 1.09 eV below the conduction-band bottom."], "on_the_method": {"known_error": "Only two deep acceptors' levels were checked, which were 0.06 and 0.13 eV deeper than measured."}}, "run_times": {"this_property": ["Our DFT code, r²SCAN single point (22 atoms, 48 k-points): 15 s on 4 vCPUs (AMD EPYC).", "Our DFT code, r²SCAN single point (22 atoms, 144 k-points): 9 s on 16 vCPUs (AMD EPYC).", "Our DFT code, r²SCAN single point with band energies, 2 runs (22 atoms, 48 k-points): 7 s (bands at 38 k-points) and 10 s (bands at 78 k-points) on 16 vCPUs (AMD EPYC).", "Our DFT code, HSE06 single point with band energies (22 atoms, 48 k-points, bands at 2 k-points): 2.2 min on 16 vCPUs (AMD EPYC).", "Our DFT code, r²SCAN single point with band energies (22 atoms, 100 k-points, bands at 4 k-points): 8 s on 16 vCPUs (AMD EPYC).", "Our DFT code, r²SCAN DFPT Γ-point phonons, permittivity and Born charges with their ground state (22 atoms, 72 k-points, further k-points of its own for the field's response): 71 s on 16 vCPUs (AMD EPYC).", "pydefect, finite-size charge corrections, 9 runs: 2 to 4 s each on 4 vCPUs (AMD EPYC), summing to 27 s.", "Its runs, timed or not, include those on the perfect crystal, and the semilocal search for the defect's structures."]}}